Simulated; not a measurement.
{"formula": "Zr4Co2Zn5", "space_group": "P2/m", "property": "magnetic ground state among collinear orders", "method": {"name": "r²SCAN", "program": "dft", "known_error": "On metals of V to Ni other than oxides and halides in our tests, it told rightly whether a magnet has a net moment or is an antiferromagnet in 82 of 96, made strong magnets' net moments 14% too large on average, and gave moments to 13 of 22 that have no magnetic order. Its competing phases and elements may have used any of our builds. Put on one zero, their energies agreed within 0.13 meV per atom in nine of ten, but about one magnetic run in fifty ended in another state."}, "notes": ["The moments are spins alone, and a site's is that within a sphere whose radius is about 0.4 of its atom's shortest bond.", "A label such as Zr2 counts that element's sites, in the structure's order.", "r²SCAN puts the magnetic metals Cr, Fe and Co too low in energy beside many of their compounds, so one that has been made can seem unstable, most of all where that element is among its competing phases.", "Plain r²SCAN's moments in the antiferromagnetic metals that we tested were about right where the measured ones are large, but 1 to 2 μB too high where those are about 2 μB or less. Plain r²SCAN also gives moments, small or large, to many metals that have no magnetic order."], "caution": "Some of these results are doubtful; see the notes after them.", "structure": {"cell": {"a": 6.785, "b": 3.163, "c": 8.755, "beta": 93.14}, "sites": [["Zr", "2m", 0.2606, 0, 0.5498], ["Zr", "2m", 0.3451, 0, 0.1381], ["Co", "2n", 0.4364, 0.5, 0.3588], ["Zn", "1b", 0, 0.5, 0], ["Zn", "2n", 0.058, 0.5, 0.3016], ["Zn", "2n", 0.2963, 0.5, 0.8408]], "relaxed_in": "r²SCAN", "starting_structure": "a guess, made by putting other elements into a structure that a learned potential had relaxed, and scaling its cell"}, "values": {"magnetic_order": "antiferromagnetic", "kind_of_order_is_decided_in_this_method": true, "net_moment_μB_per_formula_unit": 0.0, "site_moments_μB": {"Zr2": [0.1, -0.1], "Co": [0.81, -0.81]}, "list_of_orders": [{"order": "spins opposed in all of the Co–Co pairs at 2.57 Å, none at 6.39 Å and none at 6.54 Å", "energy_meV_per_magnetic_atom": -14.2}, {"order": "the ground state's order (spins opposed in all of the Co–Co pairs at 2.57 Å, all at 6.39 Å and none at 6.54 Å)", "energy_meV_per_magnetic_atom": -14.1}, {"order": "spins opposed in all of the Co–Co pairs at 2.57 Å, all at 6.39 Å and all at 6.54 Å", "energy_meV_per_magnetic_atom": -11.9}, {"order": "parallel spins (0.6 μB on Co)", "energy_meV_per_magnetic_atom": 0}]}, "ground_state": {"method": "r²SCAN", "program": "dft", "energy_above_hull_meV_per_atom": 100}, "notes_on_the_results": {"notes": ["By their coarse meshes of k-points, the list's energies can be several meV off.", "Spins are opposed in all of the Co–Co pairs at 2.57 Å and in none at 3.16 Å. The spins form (1 0 −2) layers 1.6 to 2.1 Å apart, two up and two down.", "This is the lowest state found from 26 collinear starts. The list's distances and energies, per Co, are from rougher runs with fewer k-points, on one structure close to the final one. With the two compared states relaxed and with the full k-points, this state lies 17.8 meV per Co below the state without moments. The list leaves out further states, from +2.8 up."]}}